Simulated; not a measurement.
{"title": "Diffusion of Cr through HfC, by Hf vacancies", "series": ["Cr in conducting carbides, on a metal's site", "Guests in HfC, on the Hf site"], "method": "Plane-wave PAW DFT in our DFT code, in a neutral periodic cell of the ideal crystal, of fixed size, at 0 K, with no zero-point energy or spin–orbit coupling. The learned potentials PET-MAD-S 1.6 and PET-OMat-S 1.0 proposed starting structures, and give none of the values. r²SCAN relaxed them with quicker settings: a 2×2×2 k-mesh, a smearing of 0.2 eV, coarser grids, larger cores for a host's late metals, and plane waves that fade out around 390 eV. r²SCAN's energies are single points at those structures, on a 5×5×5 mesh (interpolated from a coarser one) with that cutoff at 510 eV and a search for lower electronic and magnetic states, and are extrapolated from a smearing of 0.1 eV to none. PBEsol, RPBE and optB86b-vdW gave single points on the coarse mesh, with spin only where r²SCAN has moments and with those structures stretched to each one's own lattice, and take r²SCAN's correction for the mesh.", "search": "As the barrier was high, each potential led a search of its own. In the one that is kept, the potential found 97 forms and tried 349 paths between them. Over both, r²SCAN made 75 relaxations, screened the saddles that could matter by single points, and made 45 climbing-image elastic bands, from bent starts. No saddle's vibrations were calculated. The search allows one vacancy, within 6.0 Å of the guest, and at most one host atom on a wrong site, so it leaves out clusters of vacancies. This is diffusion through the perfect lattice, while in a real film grain boundaries are often much faster.", "definitions": "The migration barrier is the highest saddle of the lowest path found on which the guest can travel without end, over the defect's lowest form. The pair has to travel as a whole, so the vacancy must also get round the guest, or leave it and come back. A binding energy is positive where the two attract. The activation energies are the highest saddle over the lone guest on its site, with and without the cost of making the vacancy, and hold at low temperature while few guests are paired. But where a vacancy costs less than the binding energy, most guests on these sites are paired in equilibrium, so the one with equilibrium vacancies counts from the pair, and equals the migration barrier. Clusters aren't allowed for. A guest that prefers another sort of site has to pay that difference too. A removed host atom goes to a reservoir at either of two limits. Each is where the host meets that pure element (hexagonal close-packed Hf; diamond) or, if that comes first, where the other element's vacancies cost nothing. Each method has its own limits, which are named as in r²SCAN. These are outer bounds, which ignore antisites, the host's other compounds and any that the guest would form. A relaxation volume is by how much the defect would swell a free crystal, and directions are on the conventional cell's three axes.", "known_errors": "Against measurements, the main method's activation energies with equilibrium vacancies, taken at a pure element's chemical potential or midway between the two and not at these records' narrower limits, were 51% off on average (2.25 eV, and at worst 101% too high, for Mo in MoSi₂) for 10 cases in TiC, ZrC, NbC, NiAl, MoSi₂, TiSi₂, CoSi₂ and TiN, and 9 were too high. That misses our mark for the values. The other functionals erred alike. The cell's size and the search's limits explain a part. The rest, which wasn't tested, is probably that real samples are off stoichiometry, and diffuse by clusters of defects or along boundaries. So diffusion in a real film may be many decades faster. The barrier wasn't checked apart from the other terms. In tests, a final mesh 1.6 times as dense moved 9 barriers by 0.01 eV on average (0.4% of their size, and 0.03 eV at most), and 21 vacancies' formation energies by 0.03 eV on average (1.4% of their size, and 0.13 eV at most). Cells of twice the size moved 14 barriers by 0.09 eV on average (3.0% of their size, and 0.39 eV at most), and 12 vacancies' formation energies by 0.07 eV on average (2.3% of their size, and 0.29 eV at most). VASP in our DFT code's place moved 7 barriers by 0.01 eV on average (0.3% of their size, and 0.02 eV at most), and 4 vacancies' formation energies by 0.01 eV on average (0.3% of their size, and 0.02 eV at most). The search can miss a lower path or form. Of 53 routes that a test searched again, twice as hard and with other potentials, 4 ended with a saddle or a resting form over 0.1 eV lower, and 2 with one that much higher, by up to 23% of the barrier. Binding energies are less sure in proportion. The denser mesh moved 7 of them by 0.03 eV on average (9% of their size, and 0.06 eV at most), and the larger cells moved 10 by 0.04 eV (10%, and 0.14 eV at most).", "doubts": ["Some of these results are doubtful; see the notes after them."], "host": {"name": "HfC", "structure": "rock salt", "space_group": "Fm-3m (225)", "r²SCAN lattice constants, Å": [4.641, 4.641, 4.641], "r²SCAN bulk modulus, GPa": 245, "supercell": "128 sites, at least 13.13 Å from their images", "formation energy, eV per atom": {"r²SCAN": -1.14, "PBEsol": -1.0, "RPBE": -0.97, "optB86b-vdW": -1.05}, "r²SCAN mean Bader charges, e": {"Hf": 2.07, "C": -2.07}, "r²SCAN chemical potentials, in eV from the pure elements'": {"Hf-rich (where C vacancies cost nothing)": {"Hf": -0.84, "C": -1.44}, "C-rich": {"Hf": -2.28, "C": 0.0}}}, "values": {"migration barrier, eV": {"r²SCAN": 5.21, "PBEsol": 4.96, "RPBE": 4.86, "optB86b-vdW": 4.9}, "vacancy's formation energy, eV": {"against pure Hf": {"r²SCAN": 9.13, "PBEsol": 9.0, "RPBE": 8.19, "optB86b-vdW": 9.04}, "Hf-rich (where C vacancies cost nothing)": {"r²SCAN": 8.29, "RPBE": 7.36, "optB86b-vdW": 8.36}, "C-rich": {"r²SCAN": 6.85, "RPBE": 6.24, "optB86b-vdW": 6.94}}, "activation energy with equilibrium vacancies, eV": {"Hf-rich (where C vacancies cost nothing)": {"r²SCAN": 12.39, "PBEsol": 11.98, "RPBE": 11.12, "optB86b-vdW": 12.12}, "C-rich": {"r²SCAN": 10.95, "PBEsol": 10.77, "RPBE": 10.0, "optB86b-vdW": 10.7}}, "the lone vacancy": "It rebuilds itself, which gains 0.72 eV in r²SCAN with the quicker settings. Empty or shared sites: Hf, C. An atom of C lies off the sites, 1.35 Å from an atom of C.", "binding energy of the lowest pair, eV": {"r²SCAN": 1.11, "PBEsol": 1.19, "RPBE": 1.1, "optB86b-vdW": 1.14}, "activation energy at a fixed concentration of vacancies, eV": {"r²SCAN": 4.1, "RPBE": 3.76, "optB86b-vdW": 3.75}, "the path's highest hop that moves the guest": {"in which": "the guest moves 2.62 Å", "its top over the lowest pair, eV": {"r²SCAN": 4.95, "PBEsol": 4.8, "RPBE": 4.45, "optB86b-vdW": 4.71}}, "directions": "That barrier is for travel in all three dimensions."}, "rates": {"about": "Each is log₁₀ of a rate in s⁻¹, as ν exp(−E/kT) with that functional's energy. ν is 3.5 THz, the frequency in a sine-shaped well of the limiting hop's r²SCAN height, length and mass. That leaves out the entropy and the number of equivalent hops, which can add two or more decades, and an error of 0.1 eV is 0.75 decades at 400 °C.", "one pair's passages over the highest saddle": {"100 °C": {"r²SCAN": -57.9, "PBEsol": -54.4, "RPBE": -53.1, "optB86b-vdW": -53.6}, "400 °C": {"r²SCAN": -26.5, "PBEsol": -24.6, "RPBE": -23.8, "optB86b-vdW": -24.1}, "800 °C": {"r²SCAN": -11.9, "PBEsol": -10.7, "RPBE": -10.3, "optB86b-vdW": -10.5}}}, "the lowest form, in r²SCAN": {"form": "The guest is on a site of Hf, 0.31 Å from its centre. Empty or shared sites: Hf (3.6 Å from the guest), C (4.3 Å from the guest). An atom of C (2.1 Å from the guest) lies off the sites, 1.35 Å from an atom of C.", "guest's nearest atoms' distances, Å": {"C": [2.08, 2.09, 2.13, 2.31, 2.35, 2.36, 2.36]}, "guest's Bader charge, e": 1.33, "guest's Bader volume, Å³": 9.1, "guest's moment, μB": 2.21, "relaxation volume, Å³": -3.8, "atoms around the guest (x y z from it, Å)": "C -0.20 -0.03 -2.07; C 2.08 -0.03 0.20; C -1.51 0.03 1.51; C -0.20 2.29 0.20; C -2.31 0.01 0.43; C -0.43 0.01 2.32; C -0.20 -2.34 0.20; Hf 2.13 -0.03 -2.13; Hf 2.10 2.30 0.20; Hf -0.20 2.30 -2.10; Hf -0.21 -2.35 -2.08; Hf 2.08 -2.35 0.21; Hf -2.52 -0.04 -2.11; Hf 2.11 -0.04 2.52; Hf -2.51 2.34 0.14; Hf -0.14 2.34 2.51; Hf -0.27 -2.39 2.52; Hf -2.52 -2.39 0.27"}, "the highest saddle, in r²SCAN": {"on a hop in which": "an atom of Hf moves 3.32 Å", "guest's nearest atoms' distances, Å": {"C": [2.07, 2.09, 2.1, 2.11, 2.33, 2.35, 2.36]}, "guest's Bader charge, e": 1.34, "guest's Bader volume, Å³": 8.8, "guest's moment, μB": 2.03, "relaxation volume, Å³": -1.5, "atoms around the guest (x y z from it, Å)": "C 0.01 1.56 1.37; C 0.01 -2.08 0.20; C 0.01 0.19 -2.09; C 0.01 0.35 2.08; C -2.31 0.20 0.21; C 2.34 0.20 0.21; C 0.01 2.34 0.28; Hf 0.01 -2.11 -2.10; Hf -2.31 0.21 -2.07; Hf -2.32 -2.09 0.22; Hf 2.33 0.21 -2.07; Hf 2.34 -2.08 0.22; Hf 0.01 2.52 -2.09; Hf 0.01 -2.08 2.55; Hf -2.35 2.52 0.26; Hf 2.38 2.52 0.26"}, "path": {"about": "Energies here are r²SCAN's with the quicker settings, over form A, which is the lowest with the final ones. These hops can be repeated without end, and each round advances the guest by 1.64 Å along [1 -1 0] on average.", "forms": {"A": {"energy, eV": 0.0, "form": "The guest is on a site of Hf, 0.31 Å from its centre. Empty or shared sites: Hf (3.6 Å from the guest), C (4.3 Å from the guest). An atom of C (2.1 Å from the guest) lies off the sites, 1.35 Å from an atom of C."}, "B": {"energy, eV": 0.36, "form": "The guest is on a site of Hf, 0.21 Å from its centre. Empty or shared sites: C (2.5 Å from the guest), Hf (3.5 Å from the guest). An atom of C (2.9 Å from the guest) lies off the sites, 1.34 Å from an atom of C."}, "C": {"energy, eV": 0.87, "form": "The guest is on a site of Hf, 0.11 Å from its centre. Empty or shared sites: Hf (3.4 Å from the guest), C (5.3 Å from the guest). An atom of C (2.5 Å from the guest) lies off the sites, 1.51 Å from an atom of C."}, "D": {"energy, eV": 1.0, "form": "The guest is on a site of Hf, 0.15 Å from its centre. Empty or shared sites: Hf (3.3 Å from the guest), C (5.2 Å from the guest). An atom of C (2.9 Å from the guest) lies off the sites, 1.34 Å from an atom of C."}, "E": {"energy, eV": 1.21, "form": "The guest is on a site of Hf, 0.14 Å from its centre. Empty or shared sites: Hf (3.2 Å from the guest), C (5.1 Å from the guest). An atom of C (3.5 Å from the guest) lies off the sites, 1.5 Å from an atom of C."}, "F": {"energy, eV": 1.07, "form": "The guest is on a site of Hf, 0.06 Å from its centre. Empty or shared sites: Hf (3.2 Å from the guest), C (5.2 Å from the guest). An atom of C (4.0 Å from the guest) lies off the sites, 1.35 Å from an atom of C."}, "G": {"energy, eV": 1.69, "form": "The guest is on a site of Hf, 0.16 Å from its centre. Empty site: Hf (3.1 Å from the guest)."}, "H": {"energy, eV": 2.98, "form": "The guest is on a site of Hf, 0.65 Å from its centre. Empty or shared sites: Hf (2.7 Å from the guest), C (2.8 Å from the guest). An atom of C (2.0 Å from the guest) lies off the sites, 1.49 Å from an atom of C."}, "I": {"energy, eV": 0.11, "form": "The guest is on a site of Hf, 0.31 Å from its centre. Empty or shared sites: Hf (3.6 Å from the guest), C (5.5 Å from the guest). An atom of C (2.1 Å from the guest) lies off the sites, 1.35 Å from an atom of C."}, "J": {"energy, eV": 2.64, "form": "The guest is on a site of Hf, 0.53 Å from its centre. Empty or shared sites: Hf (5.0 Å from the guest), C (5.7 Å from the guest). An atom of C (1.9 Å from the guest) lies off the sites, 1.37 Å from an atom of C."}, "K": {"energy, eV": 2.29, "form": "The guest is on a site of Hf, 0.59 Å from its centre. Empty or shared sites: Hf (5.0 Å from the guest), C (5.6 Å from the guest). An atom of C (1.9 Å from the guest) lies off the sites, 1.51 Å from an atom of C."}, "L": {"energy, eV": 2.62, "form": "The guest is on a site of Hf, 0.49 Å from its centre. Empty or shared sites: C (2.7 Å from the guest), Hf (5.0 Å from the guest), C (5.6 Å from the guest). An atom of C (1.9 Å from the guest) lies off the sites, 1.53 Å from an atom of C. An atom of C (4.4 Å from the guest) lies off the sites, 1.34 Å from an atom of C."}, "M": {"energy, eV": 2.24, "form": "The guest is on a site of Hf, 0.48 Å from its centre. Empty or shared sites: C (2.7 Å from the guest), Hf (5.0 Å from the guest), C (5.6 Å from the guest). An atom of C (1.9 Å from the guest) lies off the sites, 1.53 Å from an atom of C. An atom of C (5.0 Å from the guest) lies off the sites, 1.34 Å from an atom of C."}, "N": {"energy, eV": 2.39, "form": "The guest is on a site of Hf, 0.43 Å from its centre. Empty or shared sites: C (2.7 Å from the guest), Hf (5.0 Å from the guest), C (5.5 Å from the guest). An atom of C (1.9 Å from the guest) lies off the sites, 1.44 Å from an atom of C. An atom of C (5.0 Å from the guest) lies off the sites, 1.34 Å from an atom of C."}, "O": {"energy, eV": 0.9, "form": "The guest is on a site of Hf, 0.04 Å from its centre. Empty or shared sites: Hf (4.7 Å from the guest), C (5.2 Å from the guest). An atom of C (4.8 Å from the guest) lies off the sites, 1.35 Å from an atom of C."}, "P": {"energy, eV": 1.11, "form": "The guest is on a site of Hf, 0.04 Å from its centre. Empty or shared sites: Hf (4.7 Å from the guest), C (5.2 Å from the guest). An atom of C (5.4 Å from the guest) lies off the sites, 1.52 Å from an atom of C."}, "Q": {"energy, eV": 0.83, "form": "The guest is on a site of Hf, 0.05 Å from its centre. Empty or shared sites: Hf (4.7 Å from the guest), C (5.2 Å from the guest). An atom of C (5.6 Å from the guest) lies off the sites, 1.35 Å from an atom of C."}}, "hops": [{"from": "A", "to": "B", "in which": "an atom of C moves 2.79 Å and an atom of C moves 1.19 Å", "top, eV": 1.67}, {"from": "B", "to": "C", "in which": "an atom of C moves 3.13 Å and an atom of C moves 2.66 Å", "top, eV": 2.95}, {"from": "C", "to": "D", "in which": "an atom of C moves 0.73 Å", "top, eV": 1.28}, {"from": "D", "to": "E", "in which": "an atom of C moves 0.73 Å", "top, eV": 1.42}, {"from": "E", "to": "F", "in which": "an atom of C moves 0.75 Å", "top, eV": 1.51}, {"from": "F", "to": "G", "in which": "an atom of C moves 2.65 Å", "top, eV": 4.7}, {"from": "G", "to": "H", "in which": "an atom of C moves 2.1 Å", "top, eV": 4.33}, {"from": "H", "to": "F", "in which": "the guest moves 2.62 Å", "top, eV": 4.91}, {"from": "F", "to": "E", "in which": "an atom of C moves 0.75 Å", "top, eV": 1.51}, {"from": "E", "to": "D", "in which": "an atom of C moves 0.73 Å", "top, eV": 1.42}, {"from": "D", "to": "I", "in which": "an atom of C moves 1.35 Å", "top, eV": 1.28}, {"from": "I", "to": "J", "in which": "an atom of Hf moves 3.32 Å", "top, eV": 5.2}, {"from": "J", "to": "K", "in which": "an atom of C moves 0.88 Å", "top, eV": 2.72}, {"from": "K", "to": "L", "in which": "an atom of C moves 2.45 Å", "top, eV": 5.1}, {"from": "L", "to": "M", "in which": "an atom of C moves 1.71 Å", "top, eV": 3.23}, {"from": "M", "to": "N", "in which": "an atom of C moves 0.83 Å", "top, eV": 2.43}, {"from": "N", "to": "O", "in which": "an atom of C moves 1.44 Å", "top, eV": 2.85}, {"from": "O", "to": "P", "in which": "an atom of C moves 0.72 Å", "top, eV": 1.32}, {"from": "P", "to": "Q", "in which": "an atom of C moves 0.76 Å", "top, eV": 1.35}, {"from": "Q", "to": "Q", "in which": "an atom of C moves 2.71 Å and an atom of C moves 1.1 Å", "top, eV": 1.97}, {"from": "Q", "to": "P", "in which": "an atom of C moves 0.76 Å", "top, eV": 1.35}, {"from": "P", "to": "O", "in which": "an atom of C moves 0.72 Å", "top, eV": 1.32}, {"from": "O", "to": "N", "in which": "an atom of C moves 1.44 Å", "top, eV": 2.85}, {"from": "N", "to": "M", "in which": "an atom of C moves 0.83 Å", "top, eV": 2.43}, {"from": "M", "to": "L", "in which": "an atom of C moves 1.71 Å", "top, eV": 3.23}, {"from": "L", "to": "K", "in which": "an atom of C moves 2.45 Å", "top, eV": 5.1}, {"from": "K", "to": "J", "in which": "an atom of C moves 0.88 Å", "top, eV": 2.72}, {"from": "J", "to": "I", "in which": "an atom of Hf moves 3.32 Å", "top, eV": 5.2}, {"from": "I", "to": "D", "in which": "an atom of C moves 1.35 Å", "top, eV": 1.28}, {"from": "D", "to": "C", "in which": "an atom of C moves 0.73 Å", "top, eV": 1.28}, {"from": "C", "to": "B", "in which": "an atom of C moves 3.13 Å and an atom of C moves 2.66 Å", "top, eV": 2.95}, {"from": "B", "to": "A", "in which": "an atom of C moves 2.79 Å and an atom of C moves 1.19 Å", "top, eV": 1.67}]}, "notes_on_the_results": {"doubts": ["The search stopped with hops still untried that might give a lower path."]}, "run_times": ["r²SCAN relaxation of the perfect supercell, in our DFT code (128 atoms): 133 s on 16 vCPUs (AMD EPYC).", "r²SCAN single points at the full cutoff, on the fine mesh with a search for lower electronic states, and on the coarse mesh, in our DFT code, 2 runs (127 to 128 atoms): 761 to 768 s each on 32 vCPUs (AMD EPYC).", "single points in PBEsol, RPBE, optB86b-vdW, in our DFT code, 2 runs (127 to 128 atoms): 260 to 281 s each on 8 vCPUs (AMD EPYC).", "relaxations of a reference crystal or molecule in each functional, in our DFT code, 8 runs (2 to 8 atoms): 5 to 24 s each on 8 vCPUs (AMD EPYC).", "a search for forms and paths with the learned potential PET-OMat-S 1.0, which only proposes structures (127 atoms): 1,479 s on 8 vCPUs (Intel Xeon).", "a stretch of the search for the lowest path, which is many r²SCAN relaxations and elastic bands, in our DFT code, 2 runs (127 atoms): 1,460 to 2,664 s each on one H100.", "a search for forms and paths with the learned potential PET-MAD-S 1.6, which only proposes structures (127 atoms): 5,739 s on 8 vCPUs (Intel Xeon).", "r²SCAN single points at the full cutoff, on the fine mesh with a search for lower electronic states, and on the coarse mesh, in our DFT code, 5 runs (127 to 128 atoms): 46 to 75 s each on one H100.", "single points in PBEsol, RPBE, optB86b-vdW, in our DFT code, 2 runs (127 to 128 atoms): 37 to 149 s each on one H100.", "a search for single sites' forms with the learned potential PET-OMat-S 1.0, which only proposes structures, 2 runs (127 to 128 atoms): 114 to 692 s each on 4 vCPUs (AMD EPYC).", "r²SCAN relaxations of one site, in our DFT code, 2 runs (127 to 128 atoms): 771 to 1,408 s each on 8 vCPUs (AMD EPYC, AMD EPYC 9755)."]}